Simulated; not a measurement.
{"reaction": "[GeCl₂(OH)₃]⁻ + Cl⁻ + H⁺ ⇌ [GeCl₃(OH)₂]⁻ + H₂O", "what": "Exchange of hydroxide, oxide or water for Cl⁻, and a proton, to give Ge(IV) with 3 × chloride, at a net charge of −1", "ligand": {"name": "chloride", "as_a_neutral_molecule": "HCl", "SMILES_without_its_movable_protons,_and_with_its_donors_numbered": "[Cl-:1]"}, "about": "An equilibrium in water at 25 °C and infinite dilution, of the sort that decides what wet etches, cleans and polishes dissolve and keep in solution. A complex here has one central atom, and is given in its lowest form found, with whatever number of bound waters that has. Ions and ligands are crossed to fill series, so many of these species would really precipitate, polymerise or react further, or form too slowly to be seen, and none of that is considered.", "series": ["Exchange of hydroxide, oxide or water for Cl⁻, and a proton, to give M(IV) with 3 × chloride, at a net charge of −1", "Exchange of hydroxide, oxide or water for L, with a charge of −1, and a proton, to give Ge(IV) with 3 × L, at a net charge of −1", "Exchange of hydroxide, oxide or water for Cl⁻, and a proton, to give Ge(IV) with n × chloride, at a net charge of −1", "Exchange of hydroxide, oxide or water for Cl⁻, and a proton, to give Ge(IV) with 3 × chloride, at a net charge of q"], "method": {"solvent": "There are two models of the water, both inside a continuum. The fuller one gives each solute 12 explicit outer waters, beyond any that are bound to its centre. The other has no outer waters. The continuum has no hydrogen bonds, and hydrates small or highly charged ions too weakly, so without outer waters a reaction that neutralises charge is often too favourable by many powers of ten.", "structures": "The learned potential OrbMol-v2, with a cheap continuum and corrections from DFT, searched the number of bound waters, the donors, the protons' places, the shape and the conformation. The lowest forms were then relaxed in B3LYP-D4 by PySCF, in C-PCM water with SMD's radii, with def2-SVP on H to F, def2-TZVP on heavier atoms (less the main groups' f functions), and diffuse functions on N, chalcogens and halogens. They were ranked by their free energy in ωB97M-V, the main method, less 8 kJ/mol for each bound water, which is our estimate of its gain from outer waters. The lowest was given outer waters, as were any close second and any likely form with one or two more bound waters, which may last only among outer ones. The lowest of those was then taken, by that method and the potential's vibrations, or by DFT's own where those were in doubt. It's used in every method. The model with no outer waters uses the form from which that cluster was begun, which needn't be its own lowest. Except under its clusters, a species is described below as it is with no outer waters.", "outer_waters": "The learned potential searched about 250 arrangements of the outer waters on that form, and B3LYP-D4 relaxed the whole of the likeliest cluster in which the solute keeps its protons and ligands. Its vibrations are from one-sided differences of DFT's forces, less the potential's estimate of their anharmonic error. A solute X has the chemical potential of X(H₂O)₁₂, less that of (H₂O)₁₂ at a twelfth of the liquid's concentration. One minimum so stands for the liquid's many arrangements. Bound waters may come off as it relaxes, which leaves more than 12 outer ones, and those further ones are subtracted at water's own chemical potential. The solute's conformation isn't searched again among the waters, so it may keep an inner hydrogen bond that they would really open. A free ligand, or an ion with only water's ligands, usually has the mean of two or three independent searches. Any CCSD(T) value with outer waters is ωB97M-V's, plus what CCSD(T) changes in the reaction without them, in which each proton is for this counted as H₃O⁺ less H₂O. There is none if a species has another form among the waters.", "free_energies": "All methods share the terms for nuclear motion: a rigid rotor with B3LYP-D4's unscaled harmonic vibrations, from differences of its forces, with Grimme's free-rotor entropy for modes under about 100 cm⁻¹. Small imaginary wavenumbers, which waters' nearly free turns often give, count as real. The terms include the spin's multiplicity and the symmetry number, which for a complex and its clusters is that of its donors on the nearest ideal polyhedron, halved if it's chiral and its ligand isn't. A linear complex has the whole molecule's, if that is larger. Other forms, conformers and orbital degeneracy aren't counted. Solutes are at 1 mol/L, and water is the pure liquid.", "energies": "Final energies are single points by PySCF, in the def2-TZVPD basis with density fitting, in SMD's continuum of water at 25 °C, with SMD18's radii for Br and I and at least 2 Å for each metal. Elements past Kr have def2's scalar-relativistic core potentials, and there is no other relativity, no spin–orbit coupling and no counterpoise correction. The second continuum is C-PCM, with 1.2 times the van der Waals radii (1.32 Å for H, and at least 2.4 Å for metals) and no surface tensions. The values in a vacuum are on the same structures. There most ions with two or more negative charges don't bind their last electrons, which only the basis holds in. CCSD(T) is a composite estimate of its basis limit in a vacuum, with ωB97M-V's solvation energy added: Hartree–Fock in quadruple zeta, MP2's correlation extrapolated from triple and quadruple zeta (both by PySCF), and Psi4's DLPNO-CCSD(T) less its local MP2 in triple zeta, with its normal cut-offs, but for a tight one on pairs and looser ones on triples. The bases are jun-cc-pV(n+d)Z for H, B to F and Al to Cl, cc-pwCVnZ for the d block, and aug-cc-pwCVnZ less its highest diffuse shell for the heavier p block, with core potentials from Cu on. The d block's outer cores and the heavier p block's d shells are correlated, and other cores are frozen. On 14 small reactions of ours, the local approximation was 0.014 eV (0.6% of their mean size) from canonical CCSD(T) on average, and at most 0.04 eV (3%), and bound every complex a little too weakly.", "water": "With outer waters, a water molecule's chemical potential is the step from (H₂O)₁₂ to (H₂O)₁₃, by the means of about 16 searches of each. Without them, it's that of one molecule in the continuum, at 55.34 mol/L.", "protons": "With outer waters, the proton's chemical potential is calculated, as the step from (H₂O)₁₂ to H⁺(H₂O)₁₂. Without them it isn't calculated: its hydration free energy is −1112.5 kJ/mol, which Tissandier and colleagues derived from measurements (as given by Kelly, Cramer and Truhlar, J. Phys. Chem. B 111, 408).", "properties": "Charges, spins and Wiberg's bond orders are of ωB97M-V's orbitals in SMD, in intrinsic atomic orbitals that are built on the free atoms' Hartree–Fock orbitals. The frontier levels are that calculation's too, where the lowest empty one is often a diffuse state, and the dipole is about the centre of mass.", "tests": "Of 464 species that were searched again with twice the starts, 13 came out over 14 kJ/mol lower with outer waters, which is 2.5 powers of ten in a constant, and 13 as much higher. The largest fall was 25 kJ/mol. Of 925 searches of outer waters on ions that had several, 1 ended over 25 kJ/mol above their middle one, or the lower of two. Such a stray is left out, but wouldn't be noticed in a complex with a ligand, which nearly always has only one. In 189 reactions with no outer waters, ωB97M-V/def2-QZVPPD was 2.9 kJ/mol from the main method on average (4.2% of their free energies' mean size). In 189 reactions with no outer waters, ωB97M-V by Psi4 was 0.9 kJ/mol from the main method on average (1.3% of their free energies' mean size).", "runs": "The runs below include those on rival forms, whose warnings needn't apply to the forms that are used."}, "no_value_with_outer_waters": "No cluster of [GeCl₂(OH)₃]⁻ lasted in DFT: in 5 attempts, a ligand came off the centre.", "results": [{"model": "with no outer waters", "equation": "[GeCl₂(OH)₃]⁻ + Cl⁻ + H⁺ ⇌ [GeCl₃(OH)₂]⁻ + H₂O", "known_error": "We found too few measured constants of this sort to check it. As a rough guide, this is the check of our binding constants. Against 553 binding constants that were measured, or follow from measured constants, ωB97M-V's values with no outer waters were 9.3 powers of ten off on average (185% of their mean size), with a mean error of +9.3.", "log₁₀ K of exchange": {"ωB97M-V": 1.8, "PBE0-D3(BJ)": 5.4, "r²SCAN-D4": 3.9, "LC-ωPBE-D3(BJ)": 4.9, "CCSD(T)": 4.5}, "agreement": "The 5 methods agree in sign, and span 3.6, or 200% of ωB97M-V's value. They share the structures and the model of the water, whose errors aren't in that spread.", "in_another_continuum": {"ωB97M-V in C-PCM": -2.3}}], "free_energy's_parts_kJ_per_mol": {"ωB97M-V energy in a vacuum": -1417.5, "ωB97M-V SMD solvation": 254.6, "the protons' cited hydration": 1112.5, "B3LYP-D4 nuclear motion, with spin and symmetry": 40.2, "total with no outer waters": -10.2}, "species": [{"species": "[GeCl₂(OH)₃]⁻", "spin": "singlet", "coordination_number": 5, "shape": "trigonal bipyramidal", "opposite_each_other": ["Cl and Cl"], "bonds_to_the_centre": [{"donor": "Cl", "B3LYP-D4_lengths_Å": [2.252, 2.544], "ωB97M-V_bond_orders": [0.7, 0.42]}, {"donor": "OH", "B3LYP-D4_lengths_Å": [1.798, 1.798, 1.798], "ωB97M-V_bond_orders": [0.74, 0.74, 0.74]}], "ωB97M-V_charges_e": {"Ge": 1.51, "Cl, on average": -0.55, "OH, on average": -0.47}, "most_positive_proton": {"on": "O", "ωB97M-V_charge_e": 0.401, "B3LYP-D4_bond_length_Å": 0.972}, "ωB97M-V_levels_eV": {"highest filled": -10.202, "lowest empty": 0.52}, "ωB97M-V_dipole_D": 2.37, "ωB97M-V_SMD_solvation_energy_kJ_per_mol": -221.3, "CCSD_T1_diagnostic": 0.0122, "B3LYP-D4_zero_point_energy_kJ_per_mol": 113.6, "symmetry_number": 6, "searched": {"relaxations by the learned potential": 264, "constitutions ranked by DFT": 7, "forms that DFT began to relax": 6}}, {"species": "Cl⁻", "spin": "singlet", "ωB97M-V_most_negative_donor's_charge_e": -1.0, "ωB97M-V_levels_eV": {"highest filled": -8.9, "lowest empty": 2.17}, "ωB97M-V_dipole_D": 0.0, "ωB97M-V_SMD_solvation_energy_kJ_per_mol": -269.7, "CCSD_T1_diagnostic": 0.0066, "B3LYP-D4_zero_point_energy_kJ_per_mol": 0.0, "symmetry_number": 1, "its_clusters_with_outer_waters": [{"hydrogen_bonds_given_to_the_outer_waters": 0, "hydrogen_bonds_taken_from_them": 4, "ωB97M-V_charge_on_them_e": -0.25, "ωB97M-V_chemical_potential_less_that_with_no_outer_waters_kJ_per_mol": -32.2}, {"hydrogen_bonds_given_to_the_outer_waters": 0, "hydrogen_bonds_taken_from_them": 4, "ωB97M-V_charge_on_them_e": -0.27, "ωB97M-V_chemical_potential_less_that_with_no_outer_waters_kJ_per_mol": -30.5}, {"hydrogen_bonds_given_to_the_outer_waters": 0, "hydrogen_bonds_taken_from_them": 4, "ωB97M-V_charge_on_them_e": -0.26, "ωB97M-V_chemical_potential_less_that_with_no_outer_waters_kJ_per_mol": -31.9}]}, {"species": "[GeCl₃(OH)₂]⁻", "spin": "singlet", "coordination_number": 5, "shape": "trigonal bipyramidal", "opposite_each_other": ["Cl and Cl"], "bonds_to_the_centre": [{"donor": "Cl", "B3LYP-D4_lengths_Å": [2.209, 2.285, 2.445], "ωB97M-V_bond_orders": [0.78, 0.67, 0.51]}, {"donor": "OH", "B3LYP-D4_lengths_Å": [1.8, 1.8], "ωB97M-V_bond_orders": [0.74, 0.74]}], "ωB97M-V_charges_e": {"Ge": 1.34, "Cl, on average": -0.47, "OH, on average": -0.46}, "most_positive_proton": {"on": "O", "ωB97M-V_charge_e": 0.401, "B3LYP-D4_bond_length_Å": 0.973}, "ωB97M-V_levels_eV": {"highest filled": -10.125, "lowest empty": 0.337}, "ωB97M-V_dipole_D": 1.99, "ωB97M-V_SMD_solvation_energy_kJ_per_mol": -205.6, "CCSD_T1_diagnostic": 0.0119, "B3LYP-D4_zero_point_energy_kJ_per_mol": 81.4, "symmetry_number": 2, "searched": {"relaxations by the learned potential": 352, "constitutions ranked by DFT": 7, "forms that DFT began to relax": 11}, "other_forms": [{"form": "[GeCl₃(OH)₂(H₂O)]⁻", "spin": "singlet", "shape": "octahedral", "donors": {"Cl": 3, "OH": 2, "H₂O": 1}, "free_energy_above_it_with_no_outer_waters_kJ_per_mol": {"ωB97M-V": 27.3, "PBE0-D3(BJ)": 32.4, "r²SCAN-D4": 26.0, "LC-ωPBE-D3(BJ)": 33.6}}], "B3LYP-D4_harmonic_wavenumbers_cm⁻¹": "99 101 152 178 189 208 264 266 318 359 370 391 623 671 957 987 3740 3742", "B3LYP-D4_atoms_Å": "Ge 0.000 0.000 0.000; Cl 1.865 -0.619 1.009; Cl 0.945 2.216 -0.416; Cl -1.029 -2.017 0.308; O -1.255 0.808 1.006; O -0.085 -0.215 -1.785; H -1.060 1.761 1.039; H 0.301 0.571 -2.210", "its_clusters_with_outer_waters": [{"hydrogen_bonds_given_to_the_outer_waters": 2, "hydrogen_bonds_taken_from_them": 5, "ωB97M-V_charge_on_them_e": -0.14, "B3LYP-D4_bonds_to_the_centre_Å": {"Cl": [2.211, 2.355, 2.356], "OH": [1.795, 1.801]}, "ωB97M-V_chemical_potential_less_that_with_no_outer_waters_kJ_per_mol": 17.4}], "the_first_cluster's_B3LYP-D4_atoms_Å": "Ge 0.000 0.000 0.000; Cl 1.576 -0.951 1.225; Cl 1.224 2.013 -0.025; Cl -1.273 -1.978 0.104; O -1.401 0.820 0.779; O 0.066 -0.163 -1.787; H -1.307 1.808 0.865; H 0.387 0.657 -2.260; O -3.761 0.682 -0.634; H -2.972 0.622 -0.044; H -4.484 0.245 -0.161; O -2.334 0.337 3.315; H -1.994 0.382 2.390; H -3.120 -0.228 3.267; O -2.480 -0.146 -2.951; H -1.582 -0.251 -2.561; H -3.050 0.039 -2.169; O -1.636 -6.532 -2.132; H -2.572 -6.584 -1.891; H -1.468 -5.570 -2.276; O 0.670 1.992 -3.295; H 1.110 2.624 -2.706; H -0.267 2.317 -3.364; O -1.070 -3.864 -2.559; H -1.743 -3.442 -3.153; H -1.138 -3.358 -1.726; O -2.806 3.040 3.564; H -3.759 3.215 3.546; H -2.725 2.053 3.542; O -1.987 2.582 -3.480; H -2.358 2.969 -2.652; H -2.232 1.632 -3.416; O -1.606 3.488 1.166; H -2.042 3.443 2.057; H -0.778 3.976 1.289; O -3.229 3.404 -1.116; H -3.585 2.503 -0.957; H -2.633 3.549 -0.350; O -2.876 -2.562 -4.144; H -2.817 -1.668 -3.719; H -3.786 -2.858 -3.990; O 1.281 -2.349 -3.068; H 0.929 -1.557 -2.608; H 0.537 -2.984 -2.998"}], "run_times": ["a search by a learned potential (OrbMol-v2, with a cheap continuum), with single points by B3LYP-D4 in C-PCM water in PySCF, 3 runs (3 to 9 atoms): 18 to 65 s each on 8 vCPUs (AMD EPYC).", "relaxation of the likeliest forms by B3LYP-D4 in C-PCM water, in PySCF, 3 runs (8 to 11 atoms): 129 to 204 s each on 8 vCPUs (AMD EPYC).", "a search by a learned potential (OrbMol-v2, with a cheap continuum), with single points and forces by B3LYP-D4 in C-PCM water in PySCF, 2 runs (11 to 12 atoms): 113 to 139 s each on 8 vCPUs (AMD EPYC).", "relaxation of the likeliest forms by B3LYP-D4 in C-PCM water, in PySCF (3 atoms): 17 s on 4 vCPUs (AMD EPYC).", "vibrations by B3LYP-D4 in C-PCM water, in PySCF, 3 runs (3 to 9 atoms): 5 to 180 s each on 4 vCPUs (AMD EPYC).", "def2-TZVPD single points in PySCF, in four functionals in SMD water, and in ωB97M-V also in C-PCM and a vacuum, 10 runs (1 to 11 atoms): 9 to 246 s each on 4 vCPUs (AMD EPYC).", "a search for forms with more bound waters by a learned potential (OrbMol-v2, with a cheap continuum), with single points by B3LYP-D4 in C-PCM water in PySCF, 2 runs (11 to 12 atoms): 37 to 40 s each on 8 vCPUs (AMD EPYC).", "a search of outer waters by a learned potential (OrbMol-v2, with a cheap continuum), 5 runs (37 to 45 atoms): 419 to 728 s each on 32 vCPUs (AMD EPYC).", "relaxation with outer waters by B3LYP-D4 in C-PCM water, in PySCF, 5 runs (37 to 45 atoms): 310 to 744 s each on 16 vCPUs (AMD EPYC, Intel Xeon).", "single point by B3LYP-D4 in C-PCM water, in PySCF (1 atoms): 11 s on 4 vCPUs (AMD EPYC).", "vibrations with outer waters by B3LYP-D4 in C-PCM water, in PySCF, 5 runs (37 to 44 atoms): 642 to 1,438 s each on 32 vCPUs (AMD EPYC).", "def2-TZVPD single points in PySCF, in three functionals in SMD water, 3 runs (37 atoms): 535 to 639 s each on 8 vCPUs (AMD EPYC, Intel Xeon).", "vibrations by B3LYP-D4 in C-PCM water, in PySCF (11 atoms): 157 s on 16 vCPUs (AMD EPYC).", "def2-TZVPD single points in PySCF, in three functionals in SMD water (44 atoms): 781 s on 16 vCPUs (AMD EPYC)."]}